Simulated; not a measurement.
{"formula": "Fe3NiAs4", "space_group": "Pm", "property": "magnetic ground state among collinear orders", "method": {"name": "r²SCAN", "program": "dft", "known_error": "On metals of V to Ni other than oxides and halides in our tests, it told rightly whether a magnet has a net moment or is an antiferromagnet in 82 of 96, made strong magnets' net moments 14% too large on average, and gave moments to 13 of 22 that have no magnetic order. Its competing phases and elements may have used any of our builds. Put on one zero, their energies agreed within 0.13 meV per atom in nine of ten, but about one magnetic run in fifty ended in another state."}, "notes": ["The moments are spins alone, and a site's is that within a sphere whose radius is about 0.4 of its atom's shortest bond.", "A label such as Fe1 counts that element's sites, in the structure's order.", "The polarisation is averaged over about 0.1 eV.", "Moments that are too large can reverse the polarisation's sign, as they do in iron.", "r²SCAN puts the magnetic metals Cr, Fe and Co too low in energy beside many of their compounds, so one that has been made can seem unstable, most of all where that element is among its competing phases.", "In our tests r²SCAN made most magnetic metals' net moments too large, a few by over half. A weak moment can be several times too large, and even a large one may not be real."], "caution": "Some of these results are doubtful; see the notes after them.", "structure": {"cell": {"a": 5.462, "b": 3.387, "c": 6.072, "beta": 89.84}, "sites": [["Fe", "1a", 0, 0, 0], ["Fe", "1a", 0.4963, 0, 0.0974], ["Fe", "1b", 0.4909, 0.5, 0.5041], ["Ni", "1b", -0.0087, 0.5, 0.5877], ["As", "1a", 0.1989, 0, 0.3749], ["As", "1a", 0.7019, 0, 0.7189], ["As", "1b", 0.2891, 0.5, 0.8703], ["As", "1b", 0.7864, 0.5, 0.2187]], "relaxed_in": "r²SCAN", "starting_structure": "a calculated one from the Materials Project"}, "values": {"magnetic_order": "ferrimagnetic", "kind_of_order_is_decided_in_this_method": true, "net_moment_μB_per_formula_unit": 1.88, "magnetisation_T": 0.19, "site_moments_μB": {"Fe1": 2.16, "Fe2": -2.13, "Fe3": 1.89}, "spin_polarisation_at_fermi_level_percent": 55, "list_of_orders": [{"order": "the ground state's order (spins opposed in all of the Fe1–Fe2 pairs at 2.78 Å, all at 2.81 Å, all of the Fe2–Fe3 pairs at 2.99 Å and all at 3.98 Å)", "energy_meV_per_magnetic_atom": 0}, {"order": "spins opposed in all of the Fe1–Fe2 pairs at 2.78 Å, all at 2.81 Å, none of the Fe2–Fe3 pairs at 2.99 Å and all at 3.98 Å", "energy_meV_per_magnetic_atom": 35}, {"order": "spins opposed in all of the Fe1–Fe2 pairs at 2.78 Å, all at 2.81 Å, all of the Fe2–Fe3 pairs at 2.99 Å and none at 3.98 Å", "energy_meV_per_magnetic_atom": 59}]}, "ground_state": {"method": "r²SCAN", "program": "dft", "energy_above_hull_meV_per_atom": 32}, "notes_on_the_results": {"notes": ["By their coarse meshes of k-points, the list's energies can be several meV off.", "Spins are opposed in all of the Fe1–Fe2 pairs at 2.78 Å and in all at 2.81 Å.", "This is the lowest state found from 30 collinear starts. The list's distances and energies, per Fe, are from rougher runs with fewer k-points, on the structure relaxed from parallel spins. Some spins of a parallel start turned over by themselves, so there is no relaxed parallel state to compare with. The list leaves out further states, from +62 up."]}}